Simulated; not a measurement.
{"formula": "Bi3ScO6", "space_group": "P2_1/c", "property": "phonon spectrum", "method": {"name": "harmonic phonons by finite displacements in r²SCAN", "program": "Our DFT code for the forces and phonopy 4.13 for the interpolation, with our own scripts for the force constants and sums", "known_error": "In our tests of r²SCAN, 11 of 136 crystals with a measured structure had an imaginary mode, and in 7 crystals whose lowest mode was at 20i to 73i cm⁻¹, VASP's lay within 9 cm⁻¹ of it."}, "notes": ["The force constants are from frozen waves at 8 distinct wavevectors, on a superlattice that is at least 11 Å across.", "The LO–TO splitting is from Born charges and ε∞ found by perturbation theory in our DFT code with r²SCAN.", "The optical frequencies at Γ are without the shift of the longitudinal modes.", "The zone's boundary is listed only where a wave doubles the cell.", "The dispersion's lines are in the reciprocal axes of the conventional cell, and run from Γ up to the wave that doubles the primitive cell. A point with * is interpolated, which is least sure for the lowest branches, and can make a real mode imaginary. At ζ = 0 the longitudinal modes have their shift for that direction.", "A negative frequency is an imaginary one.", "Wavevectors q are in the reciprocal axes of the conventional cell.", "The vibrations are calculated without spin–orbit coupling, which can shift them with such heavy atoms.", "The remaining notes are on the crystal's structure and ground state.", "With spin–orbit coupling a gap in r²SCAN is usually too narrow, so it needn't be nearer the real one than the gap without."], "caution": "Some of these results are doubtful; see the notes after them.", "values": {"has_imaginary_modes": true, "most_imaginary_frequency_cm-1": -27, "most_imaginary_at": "q = (1/2, 1/2, 1/2)", "highest_frequency_cm-1": 596, "optical_frequencies_at_gamma_cm-1": [21, 22, 55, 67, 75, 76, 88, 88, 95, 96, 96, 104, 111, 113, 116, 119, 127, 145, 161, 163, 173, 183, 208, 212, 214, 233, 242, 245, 259, 264, 266, 276, 281, 282, 283, 295, 297, 313, 325, 349, 358, 374, 374, 385, 391, 394, 403, 411, 411, 432, 454, 495, 496, 511, 517, 545, 558], "highest_longitudinal_frequency_at_gamma_cm-1": 596, "frequencies_at_zone_boundary_cm-1": {"q = (1/2, 1/2, 1/2)": [-27, -27, 43, 43, 71, 71, 76, 76, 87, 87, 88, 88, 99, 99, 107, 107, 118, 118, 120, 120, 154, 154, 171, 171, 183, 183, 195, 195, 234, 234, 244, 244, 245, 245, 273, 273, 283, 283, 308, 308, 323, 323, 353, 353, 390, 390, 392, 392, 398, 398, 417, 417, 455, 455, 511, 511, 528, 528, 576, 576], "q = (1/2, 0, 0)": [23, 35, 36, 54, 61, 62, 63, 65, 80, 82, 88, 91, 96, 104, 123, 124, 131, 132, 140, 144, 145, 149, 182, 188, 202, 209, 212, 230, 240, 250, 251, 252, 256, 259, 264, 276, 276, 291, 298, 304, 314, 330, 346, 351, 363, 371, 381, 392, 409, 415, 416, 431, 484, 502, 502, 511, 513, 550, 562, 568], "q = (1/2, 1/2, 0)": [27, 27, 51, 51, 61, 61, 79, 79, 82, 82, 88, 88, 98, 98, 104, 104, 119, 119, 125, 125, 138, 138, 173, 173, 192, 192, 197, 197, 242, 242, 252, 252, 255, 255, 273, 273, 280, 280, 302, 302, 323, 323, 361, 361, 371, 371, 399, 399, 408, 408, 416, 416, 462, 462, 484, 484, 547, 547, 574, 574], "q = (1/2, 0, 1/2)": [31, 31, 44, 44, 55, 55, 69, 69, 80, 80, 98, 98, 103, 103, 119, 119, 125, 125, 144, 144, 160, 160, 169, 169, 191, 191, 208, 208, 246, 246, 251, 251, 256, 256, 280, 280, 288, 288, 298, 298, 321, 321, 362, 362, 372, 372, 380, 380, 402, 402, 419, 419, 492, 492, 497, 497, 543, 543, 563, 563], "q = (0, 1/2, 1/2)": [34, 34, 55, 55, 62, 62, 69, 69, 82, 82, 91, 91, 112, 112, 120, 120, 129, 129, 142, 142, 147, 147, 178, 178, 196, 196, 226, 226, 246, 246, 255, 255, 263, 263, 273, 273, 294, 294, 304, 304, 340, 340, 359, 359, 381, 381, 401, 401, 403, 403, 418, 418, 466, 466, 470, 470, 557, 557, 565, 565], "q = (0, 1/2, 0)": [35, 35, 44, 44, 58, 58, 70, 70, 86, 86, 99, 99, 106, 106, 113, 113, 128, 128, 133, 133, 163, 163, 170, 170, 185, 185, 205, 205, 237, 237, 255, 255, 268, 268, 277, 277, 294, 294, 308, 308, 338, 338, 358, 358, 390, 390, 399, 399, 404, 404, 416, 416, 452, 452, 491, 491, 533, 533, 580, 580], "q = (0, 0, 1/2)": [39, 39, 45, 45, 57, 57, 71, 71, 75, 75, 86, 86, 108, 108, 112, 112, 128, 128, 133, 133, 151, 151, 173, 173, 195, 195, 225, 225, 228, 228, 251, 251, 266, 266, 279, 279, 283, 283, 293, 293, 322, 322, 365, 365, 384, 384, 396, 396, 413, 413, 424, 424, 468, 468, 508, 508, 533, 533, 556, 556]}, "dispersion_cm-1": {"(ζ, 0, 0)": {"ζ = 0": [0, 0, 0, 22, 22, 55, 68, 75, 76, 88, 88, 95, 96, 101, 104, 111, 115, 116, 119, 132, 145, 161, 173, 182, 199, 212, 214, 224, 234, 242, 245, 259, 265, 266, 276, 281, 283, 286, 296, 297, 325, 349, 358, 368, 374, 376, 391, 394, 403, 411, 411, 432, 454, 495, 496, 499, 517, 545, 558, 572], "ζ = 1/4*": [23, 29, 39, 39, 59, 67, 68, 71, 78, 80, 88, 92, 96, 101, 114, 116, 123, 125, 138, 142, 146, 171, 173, 189, 194, 206, 212, 212, 240, 243, 249, 258, 259, 265, 276, 280, 289, 291, 292, 296, 318, 323, 343, 364, 377, 378, 380, 397, 409, 410, 420, 421, 473, 495, 498, 503, 523, 549, 559, 568], "ζ = 1/2": [23, 35, 36, 54, 61, 62, 63, 65, 80, 82, 88, 91, 96, 104, 123, 124, 131, 132, 140, 144, 145, 149, 182, 188, 202, 209, 212, 230, 240, 250, 251, 252, 256, 259, 264, 276, 276, 291, 298, 304, 314, 330, 346, 351, 363, 371, 381, 392, 409, 415, 416, 431, 484, 502, 502, 511, 513, 550, 562, 568]}, "(0, ζ, 0)": {"ζ = 0": [0, 0, 0, 21, 22, 56, 67, 75, 76, 88, 88, 95, 96, 99, 104, 111, 113, 116, 124, 127, 145, 163, 166, 183, 208, 212, 214, 215, 233, 242, 245, 259, 264, 266, 276, 282, 283, 295, 296, 313, 324, 349, 358, 369, 374, 385, 391, 394, 403, 409, 411, 432, 439, 454, 496, 511, 517, 545, 558, 596], "ζ = 1/4*": [24, 32, 36, 44, 52, 62, 71, 76, 77, 81, 94, 98, 101, 101, 109, 112, 112, 124, 129, 135, 148, 160, 168, 188, 198, 201, 206, 215, 237, 240, 246, 246, 264, 274, 276, 283, 294, 297, 304, 311, 323, 341, 352, 370, 375, 390, 395, 396, 408, 408, 413, 417, 445, 470, 473, 503, 531, 542, 565, 591], "ζ = 1/2": [35, 35, 44, 44, 58, 58, 70, 70, 86, 86, 99, 99, 106, 106, 113, 113, 128, 128, 133, 133, 163, 163, 170, 170, 185, 185, 205, 205, 237, 237, 255, 255, 268, 268, 277, 277, 294, 294, 308, 308, 338, 338, 358, 358, 390, 390, 399, 399, 404, 404, 416, 416, 452, 452, 491, 491, 533, 533, 580, 580]}, "(0, 0, ζ)": {"ζ = 0": [0, 0, 0, 22, 34, 55, 75, 76, 80, 88, 88, 95, 96, 103, 104, 111, 113, 116, 119, 145, 150, 161, 173, 179, 188, 212, 214, 221, 235, 242, 245, 259, 264, 266, 276, 281, 283, 284, 295, 297, 325, 349, 358, 361, 374, 385, 391, 394, 403, 411, 411, 432, 454, 495, 496, 511, 517, 545, 554, 558], "ζ = 1/4*": [24, 26, 33, 38, 42, 58, 72, 73, 79, 82, 85, 93, 102, 107, 110, 111, 119, 121, 122, 146, 148, 169, 170, 174, 182, 209, 212, 218, 232, 245, 254, 256, 263, 271, 272, 278, 282, 283, 293, 299, 316, 342, 358, 365, 380, 384, 391, 398, 406, 413, 415, 430, 457, 481, 504, 510, 522, 543, 554, 557], "ζ = 1/2": [39, 39, 45, 45, 57, 57, 71, 71, 75, 75, 86, 86, 108, 108, 112, 112, 128, 128, 133, 133, 151, 151, 173, 173, 195, 195, 225, 225, 228, 228, 251, 251, 266, 266, 279, 279, 283, 283, 293, 293, 322, 322, 365, 365, 384, 384, 396, 396, 413, 413, 424, 424, 468, 468, 508, 508, 533, 533, 556, 556]}}, "density_of_states": {"bin_width_cm-1": 40, "percent_of_modes": [4, 11, 13, 9, 7, 6, 10, 9, 4, 7, 7, 3, 4, 4, 3], "percent_imaginary": 0.2}, "mean_frequency_cm-1": null, "zero_point_energy_meV_per_atom": null, "vibrational_entropy_J_per_K_mol_atoms": null, "isochoric_heat_capacity_J_per_K_mol_atoms": null}, "structure": {"cell": {"a": 5.677, "b": 6.205, "c": 10, "beta": 123.83}, "sites": [["Bi", "2a", 0, 0, 0], ["Bi", "4e", 0.2321, 0.0329, 0.7446], ["Sc", "2d", 0.5, 0, 0.5], ["O", "4e", 0.1209, 0.1641, 0.4425], ["O", "4e", 0.2793, 0.6994, 0.4275], ["O", "4e", 0.4105, 0.0567, 0.2653]], "relaxed_in": "r²SCAN", "starting_structure": "a calculated one from the Alexandria database"}, "ground_state": {"method": "r²SCAN", "program": "our DFT code", "energy_above_hull_meV_per_atom": 72, "magnetic_order": "none"}, "notes_on_the_results": {"notes": ["There are imaginary modes at 1 of the 8 wavevectors that were calculated. The lowest calculated mode is 27i cm⁻¹ at q = (1/2, 1/2, 1/2). It has 91% of its kinetic energy on Bi. Bi moves furthest. So the crystal would distort at 0 K, unless zero-point motion prevents it. Heat can make such a structure stable, which harmonic phonons can't show.", "The sums over the modes don't count as values, since they need every mode to be real. With every imaginary mode, which is 0.2% of all, taken as a real one of the same size, the sums over the zone give a mean frequency of 252 cm⁻¹, a zero-point energy of 46.8 meV per atom, and at 298 K an entropy of 28.2 and a heat capacity of 21.5 J/(K·mol of atoms).", "The remaining notes are on the crystal's structure and ground state.", "Another structure of this formula, one from Alexandria in space group R-3, lies 13 meV per atom below the crystal.", "Without spin–orbit coupling, a wide gap in r²SCAN of an oxide of Bi is typically within about 10% of the measured edge of absorption."]}, "run_times": {"this_property": ["Our DFT code, r²SCAN single point (20 atoms, 64 k-points): 25 s on 4 vCPUs (AMD EPYC).", "Our DFT code, r²SCAN single point, 145 runs: from 8 s (20 atoms, 64 k-points) to 60 s (40 atoms, 32 k-points) on 16 vCPUs (AMD EPYC), summing to 71 min.", "Our DFT code, r²SCAN DFPT permittivity and Born charges with their ground state (20 atoms, 60 k-points, further k-points of its own for the field's response): 24 s on 16 vCPUs (AMD EPYC).", "phonopy, phonon spectrum and thermal properties from given force constants (20 atoms): 6 s on 4 vCPUs (AMD EPYC).", "phonopy, phonon density of states from given force constants (20 atoms): 3 s on 4 vCPUs (AMD EPYC).", "phonopy, phonon dispersion from given force constants (20 atoms): 2 s on 4 vCPUs (AMD EPYC).", "Together these used 19 vCPU-hours."]}}